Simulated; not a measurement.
{"material": "amorphous Co₄₂Fe₃₉B₁₉", "nominal_atomic_percent": {"B": 19.0, "Co": 42.0, "Fe": 39.0}, "how_its_cells_were_made": "The learned potential PET-OMat-S 1.0 cooled 4 melts of about 100 atoms (starting temperature 2600 to 2800 K) at 71 to 78 K/ps, with its pressure corrected to DFT's, to 45% of their starting temperature, and then to 300 K in a few ps. VASP, in r²SCAN at one k-point, with collinear spin from a ferromagnetic start, then relaxed each glass's atoms and volume at 0 K. So fast a quench leaves more disorder than a real glass has, and the composition may really crystallise or unmix.", "cell": "Number 4 of 4. One cell's values scatter about the glass's.", "atoms_in_the_cell": {"B": 19, "Co": 43, "Fe": 40}, "structure": {"method": "A learned potential's quench, relaxed in r²SCAN by VASP.", "cubic_cell_side_angstrom": 10.163, "positions_angstrom": {"B": [[3.8, 1.53, 7.36], [4.65, 4.44, 0.13], [2.5, 5.75, 8.44], [5.37, 0.65, 6.93], [5.19, 2.87, 0.88], [9.87, 6.27, 0.52], [7.92, 7.39, 6.17], [0.75, 1.19, 8.49], [4.4, 5.65, 3.51], [7.04, 9.59, 9.52], [4.93, 6.67, 4.84], [8.64, 3.71, 1.65], [4.05, 8.36, 8.41], [6.61, 4.21, 5.53], [0.61, 9.78, 5.28], [3.47, 3.14, 6.43], [8.1, 1.64, 3.85], [6.01, 4.49, 7.17], [9.85, 0.23, 1.21]], "Co": [[3.91, 9.71, 2.8], [10.16, 3.05, 8.82], [2.82, 6.56, 4.34], [6.49, 5.85, 3.72], [0.64, 5.72, 4.85], [4.13, 4.45, 7.92], [8.24, 2.79, 5.58], [4.51, 4.61, 5.33], [3.19, 3.11, 1.5], [6.12, 2.44, 4.36], [4.0, 6.37, 9.47], [4.96, 10.12, 8.79], [1.67, 2.22, 2.96], [2.14, 5.36, 6.57], [2.08, 2.88, 7.91], [9.82, 8.19, 1.57], [4.88, 1.52, 2.48], [1.64, 6.73, 0.26], [6.6, 0.07, 3.29], [9.29, 1.28, 7.17], [1.13, 1.66, 0.4], [4.04, 8.48, 4.86], [5.43, 2.62, 6.67], [0.67, 8.16, 4.0], [10.16, 4.03, 6.57], [8.45, 5.28, 5.6], [6.08, 1.19, 0.18], [8.17, 6.3, 7.91], [6.31, 6.23, 6.22], [10.08, 1.46, 4.69], [9.48, 1.93, 2.28], [8.99, 9.09, 5.69], [1.74, 3.32, 5.32], [7.93, 10.05, 1.21], [5.79, 6.5, 1.01], [4.01, 2.41, 9.32], [2.4, 0.07, 4.51], [8.12, 8.78, 7.86], [4.92, 0.42, 4.95], [5.89, 7.88, 9.06], [0.59, 9.47, 7.53], [8.55, 5.77, 2.01], [1.89, 8.11, 5.89]], "Fe": [[7.05, 2.17, 2.03], [1.66, 1.17, 6.4], [1.25, 9.34, 0.12], [9.23, 10.14, 9.39], [7.89, 7.57, 0.08], [5.06, 3.91, 2.78], [0.42, 5.34, 8.62], [2.62, 0.38, 8.74], [8.52, 4.87, 9.88], [6.21, 5.58, 8.94], [3.64, 2.3, 4.37], [6.18, 3.25, 9.09], [7.1, 1.09, 8.09], [3.41, 5.76, 1.6], [2.45, 4.29, 9.83], [6.6, 8.29, 4.64], [1.19, 0.04, 2.53], [5.68, 9.21, 1.06], [7.71, 3.94, 3.55], [9.96, 7.71, 9.09], [6.69, 4.38, 1.13], [3.44, 0.74, 0.82], [4.08, 6.83, 6.91], [5.92, 8.78, 6.86], [7.37, 7.93, 2.41], [8.06, 3.71, 7.74], [8.97, 9.78, 3.42], [8.5, 2.28, 10.15], [3.5, 9.57, 6.79], [2.08, 7.74, 8.24], [3.56, 8.43, 0.3], [4.85, 7.6, 2.82], [0.78, 6.17, 2.51], [2.47, 4.45, 3.4], [7.29, 0.55, 5.62], [0.48, 4.1, 1.07], [10.06, 7.04, 6.68], [8.85, 7.0, 4.1], [2.34, 8.06, 2.36], [10.07, 3.89, 3.66]]}}, "density": {"method": "The volume that VASP's r²SCAN gave after the learned potential's quench.", "known_error": "Against 31 measured amorphous metals it was 3% high on average, and its root-mean-square error in a change was 9%.", "g_per_cm3": 7.87}}